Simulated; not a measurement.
{"formula": "SrTiPt2Al", "space_group": "I-4m2", "property": "relaxed structure and formation energy", "method": {"name": "r²SCAN", "program": "dft", "known_error": "On alloys and other crystals with few anions or none in our tests, it missed measured formation enthalpies by 0.05 eV per atom and volumes by 1.5% on average. Its competing phases and elements may have used any of our builds. Put on one zero, their energies agreed within 0.13 meV per atom in nine of ten, but about one magnetic run in fifty ended in another state."}, "notes": ["A learned potential took the relaxation's first steps, and DFT finished it. No distortion of lower symmetry was looked for, except any that an order of spins or orbitals brings, so the crystal may be unstable against one.", "The values with spin–orbit coupling rest on a further run, with no atom moved. All the others leave it out.", "The hull is built from a list of measured and predicted phases of these elements, in the same method. Most of those were relaxed by a learned potential and then loosely by DFT, which in a few left the potential's cell as it was.", "In our tests the cohesive energies of 22 transition metals missed by 0.4 eV per atom on average, and a compound carries its elements' errors in proportion.", "The states at the Fermi level are averaged over about 0.1 eV.", "Our list of phases has no other structure of this formula, so none was compared."], "caution": "Some of these results are doubtful; see the notes after them.", "structure": {"cell": {"a": 4.2, "c": 11.476}, "sites": [["Sr", "2a", 0, 0, 0], ["Ti", "2c", 0, 0.5, 0.25], ["Pt", "4e", 0, 0, 0.3794], ["Al", "2d", 0, 0.5, 0.75]], "relaxed_in": "r²SCAN", "before_relaxation": {"source": "a calculated one from the Alexandria database", "space_group": "I-4m2", "cell": {"a": 4.217, "c": 11.547}, "sites": [["Sr", "2a", 0, 0, 0], ["Ti", "2c", 0, 0.5, 0.25], ["Pt", "4e", 0, 0, 0.38], ["Al", "2d", 0, 0.5, 0.75]]}}, "values": {"formation_energy_eV_per_atom": -0.955, "energy_above_hull_meV_per_atom": 29, "cohesive_energy_eV_per_atom": 5.24, "band_gap_eV": 0.0, "states_at_fermi_level_per_eV_per_atom": 1.0, "unenhanced_sommerfeld_coefficient_mJ_per_K2_per_mol_of_atoms": 2.36, "density_g_per_cm3": 9.07, "volume_Å3_per_atom": 20.24, "magnetic_order": "none", "list_of_orders": [{"order": "parallel spins (0.2 μB on Ti)", "energy_meV_per_magnetic_atom": -1.2}, {"order": "no moments", "energy_meV_per_magnetic_atom": 0}], "formation_energy_with_spin_orbit_eV_per_atom": -0.952, "band_gap_with_spin_orbit_eV": 0.0, "states_at_fermi_level_with_spin_orbit_per_eV_per_atom": 0.88, "dimensions_of_bonding": 3, "is_polar": false, "nearest_neighbours_Å": {"Pt–Al": 2.57, "Ti–Pt": 2.57, "Sr–Pt": 3.28}, "neighbours": {"Sr": "8 Pt at 3.28 Å, 4 Ti at 3.56 Å and 4 Al at 3.56 Å", "Ti": "4 Pt at 2.57 Å, 4 Al at 2.97 Å and 4 Sr at 3.56 Å [distorted cuboctahedron]", "Pt": "2 Ti at 2.57 Å, 2 Al at 2.57 Å, 1 Pt at 2.77 Å and 4 Sr at 3.28 Å", "Al": "4 Pt at 2.57 Å, 4 Ti at 2.97 Å and 4 Sr at 3.56 Å [distorted cuboctahedron]"}, "lowest_mixture_of_other_formulas": [{"formula": "Sr2Pt2Al", "space_group": "C2/c", "share_of_atoms": 0.5, "formation_energy_eV_per_atom": -0.971, "structure_is_by_analogy": true}, {"formula": "TiPtAl", "space_group": "P-62c", "share_of_atoms": 0.3, "formation_energy_eV_per_atom": -0.994, "structure_is_by_analogy": true}, {"formula": "TiPt", "space_group": "P2_1/m", "share_of_atoms": 0.2, "formation_energy_eV_per_atom": -1.005, "structure_is_by_analogy": true}], "energy_above_that_mixture_meV_per_atom": 29}, "notes_on_the_results": {"notes": ["The formation energy is relative to fcc Sr (ferromagnetic in r²SCAN, unlike the real metal; the moments lower that metal by about 8 meV per Sr atom), ω-Ti (lower in r²SCAN than its usual form), fcc Pt and fcc Al.", "This is the lowest state found from eight collinear starts. The list's distances and energies, per Ti, are from rougher runs with fewer k-points, on the structure relaxed from parallel spins. With the two compared states relaxed and with the full k-points, the lowest of them loses its moments."]}, "run_times": {"relaxation_and_ground_state": ["The learned potential PET-MAD, first guess at the structure, which DFT may not use (5 atoms): 14 s on 4 vCPUs (AMD EPYC).", "r²SCAN single point, 14 runs: from 6 s (5 atoms, 288 k-points, light settings) to 33 s (10 atoms, 144 k-points, spin-polarised, light settings) on 4 vCPUs, summing to 4.1 min.", "r²SCAN single point, 2 runs (10 atoms, 144 k-points, spin-polarised, light settings): 11 to 12 s each on 16 vCPUs (AMD EPYC).", "r²SCAN relaxation, 2 runs (5 atoms, 400 k-points, spin-polarised, 5 steps): 38 to 52 s each on 4 vCPUs.", "r²SCAN single point with band energies (5 atoms, 512 k-points, bands at 187 k-points): 13 s on 4 vCPUs (AMD EPYC).", "r²SCAN single point with density of states (5 atoms, 243 k-points, 1,944-point k-mesh for the density of states): 14 s on 4 vCPUs (AMD EPYC).", "r²SCAN+SOC single point with density of states (5 atoms, 243 k-points, 1,944-point k-mesh for the density of states): 18 s on 16 vCPUs (AMD EPYC).", "Together these used 36 vCPU-minutes."]}}